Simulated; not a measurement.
{"series": "Core levels of the products of the adsorption of H2S and the thiols, RSH, on bare Rh(111)", "what_changes": "the group R", "about": "These values are gathered from the members' own records, and the series may have further members that aren't given here. A pair of members is compared in the methods that have both. The methods disagree on it if two put it in opposite orders, each by more than any stated margin, and it's otherwise too close to tell if one is within that margin. Signs are counted likewise. A percentage is null where the mean size is within the margin. Agreement between methods doesn't show that they're right.", "quantities": [{"quantity": "S 2p3/2 binding energy from the Fermi level, in eV", "methods_and_checks": ["Plane-wave PAW DFT in VASP 6.6.1, as the difference of total energies with and without a core hole, corrected on a surface for the hole's periodic images. Each functional takes the same structure, which r²SCAN+rVV10 in our DFT code relaxed, mostly from a learned potential's proposal. Each element's binding energies are tied to one measured line, so the functionals' agreement on their size shows little, and it's their changes between members that test them. The runs have a frozen core, and on our test molecules r²SCAN's 2p shifts of Al, Si, P and S were on average 6 to 7% larger than all-electron PySCF's, by up to 0.6 eV, and some metals' were off by as large a share or more. A small shift whose initial- and final-state parts nearly cancel can be off by a larger one. A member with unlike atoms of an element gives the sort that its note names. Unless the quantity names an element, that atom can be of another element from one member to the next, as the one that binds comes first. Outside metals each face has its own zero, its vacuum level, so a change of binding energy between faces includes that of their potentials, and spectra wouldn't show it as it stands. Members can differ in their site and coverage, and their own records have the known errors."], "members": [{"member": "H2S", "note": "2p3/2 of S, bonded to 3 Rh of the surface", "r²SCAN": 161.64, "RPBE": 161.75, "PBEsol": 161.85}, {"member": "MeSH", "note": "2p3/2 of S in CH3S, bonded to C, and to 3 Rh of the surface; its sort is unchecked against measurements", "r²SCAN": 162.95, "RPBE": 163.0, "PBEsol": 163.08}, {"member": "EtSH", "note": "2p3/2 of S in C2H5S, bonded to C, and to 3 Rh of the surface; its sort is unchecked against measurements", "r²SCAN": 162.87, "RPBE": 162.92, "PBEsol": 162.99}, {"member": "BuSH", "note": "2p3/2 of S in C4H9S, bonded to C, and to 3 Rh of the surface; its sort is unchecked against measurements", "r²SCAN": 162.83, "RPBE": 162.88, "PBEsol": 162.96}], "agreement": {"margin": 0.1, "all methods": {"on_each_member's_sign": {"agree": 4, "disagree": 0}, "on_each_pair's_order": {"agree": 4, "disagree": 0, "too_close_to_tell": 2}}, "RPBE against r²SCAN": {"on_each_member's_sign": {"agree": 4, "disagree": 0}, "on_each_pair's_order": {"agree": 4, "disagree": 0, "too_close_to_tell": 2}, "mean_difference": 0.065, "mean_absolute_difference_as_percent_of_the_mean_size": 0.0, "mean_absolute_difference_in_changes_between_members_as_percent_of_their_mean_size": 4.5}, "PBEsol against r²SCAN": {"on_each_member's_sign": {"agree": 4, "disagree": 0}, "on_each_pair's_order": {"agree": 4, "disagree": 0, "too_close_to_tell": 2}, "mean_difference": 0.148, "mean_absolute_difference_as_percent_of_the_mean_size": 0.1, "mean_absolute_difference_in_changes_between_members_as_percent_of_their_mean_size": 6.8}}}, {"quantity": "shift of the named atom's line from the free molecule's, in eV", "methods_and_checks": ["Plane-wave PAW DFT in VASP 6.6.1, as the difference of total energies with and without a core hole, corrected on a surface for the hole's periodic images. Each functional takes the same structure, which r²SCAN+rVV10 in our DFT code relaxed, mostly from a learned potential's proposal. Each element's binding energies are tied to one measured line, so the functionals' agreement on their size shows little, and it's their changes between members that test them. The runs have a frozen core, and on our test molecules r²SCAN's 2p shifts of Al, Si, P and S were on average 6 to 7% larger than all-electron PySCF's, by up to 0.6 eV, and some metals' were off by as large a share or more. A small shift whose initial- and final-state parts nearly cancel can be off by a larger one. A member with unlike atoms of an element gives the sort that its note names. Unless the quantity names an element, that atom can be of another element from one member to the next, as the one that binds comes first. Outside metals each face has its own zero, its vacuum level, so a change of binding energy between faces includes that of their potentials, and spectra wouldn't show it as it stands. Members can differ in their site and coverage, and their own records have the known errors."], "members": [{"member": "H2S", "note": "2p3/2 of S, bonded to 3 Rh of the surface; counted from free H2S's S bonded to 2 H", "r²SCAN": -3.43, "RPBE": -3.49, "PBEsol": -3.06}, {"member": "MeSH", "note": "2p3/2 of S in CH3S, bonded to C, and to 3 Rh of the surface; counted from free MeSH's S bonded to H and C; its sort is unchecked against measurements", "r²SCAN": -1.37, "RPBE": -1.49, "PBEsol": -1.14}, {"member": "EtSH", "note": "2p3/2 of S in C2H5S, bonded to C, and to 3 Rh of the surface; counted from free EtSH's S bonded to H and C; its sort is unchecked against measurements", "r²SCAN": -1.17, "RPBE": -1.27, "PBEsol": -0.94}, {"member": "BuSH", "note": "2p3/2 of S in C4H9S, bonded to C, and to 3 Rh of the surface; counted from free BuSH's S bonded to H and C; its sort is unchecked against measurements", "r²SCAN": -1.08, "RPBE": -1.17, "PBEsol": -0.84}], "agreement": {"margin": 0.1, "all methods": {"on_each_member's_sign": {"agree": 4, "disagree": 0}, "on_each_pair's_order": {"agree": 5, "disagree": 0, "too_close_to_tell": 1}}, "RPBE against r²SCAN": {"on_each_member's_sign": {"agree": 4, "disagree": 0}, "on_each_pair's_order": {"agree": 5, "disagree": 0, "too_close_to_tell": 1}, "mean_difference": -0.0925, "mean_absolute_difference_as_percent_of_the_mean_size": 5.2, "mean_absolute_difference_in_changes_between_members_as_percent_of_their_mean_size": 2.6}, "PBEsol against r²SCAN": {"on_each_member's_sign": {"agree": 4, "disagree": 0}, "on_each_pair's_order": {"agree": 5, "disagree": 0, "too_close_to_tell": 1}, "mean_difference": 0.268, "mean_absolute_difference_as_percent_of_the_mean_size": 15.2, "mean_absolute_difference_in_changes_between_members_as_percent_of_their_mean_size": 5.9}}}, {"quantity": "shift from the substrate's own line, of a surface atom that the species has changed, in eV", "methods_and_checks": ["Plane-wave PAW DFT in VASP 6.6.1, as the difference of total energies with and without a core hole, corrected on a surface for the hole's periodic images. Each functional takes the same structure, which r²SCAN+rVV10 in our DFT code relaxed, mostly from a learned potential's proposal. Each element's binding energies are tied to one measured line, so the functionals' agreement on their size shows little, and it's their changes between members that test them. The runs have a frozen core, and on our test molecules r²SCAN's 2p shifts of Al, Si, P and S were on average 6 to 7% larger than all-electron PySCF's, by up to 0.6 eV, and some metals' were off by as large a share or more. A small shift whose initial- and final-state parts nearly cancel can be off by a larger one. A member with unlike atoms of an element gives the sort that its note names. Unless the quantity names an element, that atom can be of another element from one member to the next, as the one that binds comes first. Outside metals each face has its own zero, its vacuum level, so a change of binding energy between faces includes that of their potentials, and spectra wouldn't show it as it stands. Members can differ in their site and coverage, and their own records have the known errors."], "members": [{"member": "H2S", "note": "3d5/2 of surface Rh bonded to 9 Rh, and to S of the species", "r²SCAN": -0.07, "RPBE": -0.09, "PBEsol": -0.11}, {"member": "MeSH", "note": "3d5/2 of surface Rh bonded to 9 Rh, and to S of the species; its sort is unchecked against measurements", "r²SCAN": -0.15, "RPBE": -0.17, "PBEsol": -0.18}, {"member": "EtSH", "note": "3d5/2 of surface Rh bonded to 9 Rh, and to S of the species; its sort is unchecked against measurements", "r²SCAN": -0.17, "RPBE": -0.19, "PBEsol": -0.2}, {"member": "BuSH", "note": "3d5/2 of surface Rh bonded to 9 Rh, and to S of the species; its sort is unchecked against measurements", "r²SCAN": -0.19, "RPBE": -0.2, "PBEsol": -0.21}], "agreement": {"margin": 0.1, "all methods": {"on_each_member's_sign": {"agree": 3, "disagree": 0, "too_close_to_tell": 1}, "on_each_pair's_order": {"agree": 0, "disagree": 0, "too_close_to_tell": 6}}, "RPBE against r²SCAN": {"on_each_member's_sign": {"agree": 3, "disagree": 0, "too_close_to_tell": 1}, "on_each_pair's_order": {"agree": 1, "disagree": 0, "too_close_to_tell": 5}, "mean_difference": -0.0175, "mean_absolute_difference_as_percent_of_the_mean_size": 12.1, "mean_absolute_difference_in_changes_between_members_as_percent_of_their_mean_size": null}, "PBEsol against r²SCAN": {"on_each_member's_sign": {"agree": 3, "disagree": 0, "too_close_to_tell": 1}, "on_each_pair's_order": {"agree": 0, "disagree": 0, "too_close_to_tell": 6}, "mean_difference": -0.03, "mean_absolute_difference_as_percent_of_the_mean_size": 20.7, "mean_absolute_difference_in_changes_between_members_as_percent_of_their_mean_size": null}}}, {"quantity": "C 1s binding energy from the Fermi level, in eV", "methods_and_checks": ["Plane-wave PAW DFT in VASP 6.6.1, as the difference of total energies with and without a core hole, corrected on a surface for the hole's periodic images. Each functional takes the same structure, which r²SCAN+rVV10 in our DFT code relaxed, mostly from a learned potential's proposal. Each element's binding energies are tied to one measured line, so the functionals' agreement on their size shows little, and it's their changes between members that test them. The runs have a frozen core, and on our test molecules r²SCAN's 2p shifts of Al, Si, P and S were on average 6 to 7% larger than all-electron PySCF's, by up to 0.6 eV, and some metals' were off by as large a share or more. A small shift whose initial- and final-state parts nearly cancel can be off by a larger one. A member with unlike atoms of an element gives the sort that its note names. Unless the quantity names an element, that atom can be of another element from one member to the next, as the one that binds comes first. Outside metals each face has its own zero, its vacuum level, so a change of binding energy between faces includes that of their potentials, and spectra wouldn't show it as it stands. Members can differ in their site and coverage, and their own records have the known errors."], "members": [{"member": "MeSH", "note": "1s of C in CH3S, bonded to 3 H and S; its sort is unchecked against measurements", "r²SCAN": 284.94, "RPBE": 284.94, "PBEsol": 284.93}, {"member": "EtSH", "note": "1s of C in C2H5S, bonded to 2 H, C and S; its sort is unchecked against measurements", "r²SCAN": 284.91, "RPBE": 284.9, "PBEsol": 284.92}, {"member": "BuSH", "note": "1s of C in C4H9S, bonded to 2 H, C and S; its sort is unchecked against measurements", "r²SCAN": 284.81, "RPBE": 284.81, "PBEsol": 284.84}], "agreement": {"margin": 0.1, "all methods": {"on_each_member's_sign": {"agree": 3, "disagree": 0}, "on_each_pair's_order": {"agree": 0, "disagree": 0, "too_close_to_tell": 3}}, "RPBE against r²SCAN": {"on_each_member's_sign": {"agree": 3, "disagree": 0}, "on_each_pair's_order": {"agree": 1, "disagree": 0, "too_close_to_tell": 2}, "mean_difference": -0.00333, "mean_absolute_difference_as_percent_of_the_mean_size": 0.0, "mean_absolute_difference_in_changes_between_members_as_percent_of_their_mean_size": null}, "PBEsol against r²SCAN": {"on_each_member's_sign": {"agree": 3, "disagree": 0}, "on_each_pair's_order": {"agree": 0, "disagree": 0, "too_close_to_tell": 3}, "mean_difference": 0.01, "mean_absolute_difference_as_percent_of_the_mean_size": 0.0, "mean_absolute_difference_in_changes_between_members_as_percent_of_their_mean_size": null}}}]}